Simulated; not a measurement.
{"fragment": "Mo(PhEt)2", "formula": "MoC16H20", "covered_by": "O*, 16 in the cell, or 9.1 a nm²", "abbreviations": {"PhEt": "ethylbenzene, C8H10"}, "face": "Mo(110)", "about": "Part of a network of reactions for the thermal atomic layer deposition of Mo on itself. The slab was cut from the crystal at rev-vdW-DF2's lattice (a = 3.149 Å), and is 6.7 Å thick, with its lowest 50% of atoms held. In rev-vdW-DF2's tests of this slab with Cl, CO and an adatom, a finer k-mesh than the energies' moved an energy of adsorption by up to 0.03 eV (1.5%), a wider cell (where the site was the same) by 0.02 eV (0.8%), and more held layers by 0.02 eV (0.9%), where the percentages are of those energies' mean size. ", "method": "Plane-wave PAW DFT in our DFT code. rev-vdW-DF2 made the structures and vibrations, from starts that learned potentials proposed, and r²SCAN+rVV10, optB88-vdW and RPBE are single points on those structures. optB88-vdW is close kin to rev-vdW-DF2, so their agreement shows little. RPBE has no dispersion, so it binds large fragments too weakly, to the slab and to each other. A star marks what is adsorbed. Energies are electronic, with no zero-point energy unless they say so. PET-MAD ran with D3 dispersion. The slab is Mo100, with its lowest 50 atoms held, in a cell of 1.75 nm² by 27.5 Å, with a dipole correction. Its k-mesh is 2×2 shifted for structures and 3×3 for energies, which are extrapolated from a Gaussian smearing of 0.2 eV. Each energy had a search for lower electronic states. rev-vdW-DF2's also tested for a magnet, and the other methods have spin only where it found one. In a bond or a structure the slab's atoms are marked (s) and the layer's (l), and z is from the slab's highest atom under the layer alone. Atoms count as bonded within 1.22 times the sum of their covalent radii plus 0.1 Å, and hollows of different stacking aren't told apart. Wavenumbers are with the slab held still, so by the reduced mass the stretch of a bond to one of its atoms is too low, by up to about half where that atom is much the lighter. The layer is held still too, so the stretch of a heavy atom's bond to one of its light atoms can be several times too low. The layer's copies are spectators, and whatever the equation names is added to them. Every structure has that same count, which stay whole on the slab but are arranged anew, and its energy is taken against the layer alone, as its own search arranged it, which needn't be the lowest way. What is added can squeeze the spectators into the rest of a small cell, which can cost more than on a wide face at this coverage. Only a metal atom that is added, bare or in a complex, may bond to spectators, and not if one of its ligands is their like. Any other bond to one counts as another species, and so as another step. Whether such a layer would form, or last at a process's temperature, isn't tested here.", "the_layer_alone_in_rev-vdW-DF2": {"copies_by_their_bonds": {"O to 3 Mo": 15, "O to 4 Mo": 1}}, "known_errors": ["Against 9 binding energies of H, O and small molecules on Ru, Rh and Ir, derived from measurements, the mean absolute error was 0.33 eV (29% of the mean size) in rev-vdW-DF2, 0.49 (43%) in r²SCAN+rVV10, 0.33 (29%) in optB88-vdW and 0.29 (25%) in RPBE. In rev-vdW-DF2, all of them were too strong. RPBE's error is mostly that of NH₃ and two alkanes, which it binds too weakly or not at all. In rev-vdW-DF2, 7 differences between them of over 0.2 eV (0.61 on average) were 25% off, and 100% had the right sign. So rev-vdW-DF2 missed our pass mark (0.2 eV and 25%, with differences under 50% off and 85% right in sign). Trends between faces are barely tested. No measured case had a halogen, a precursor or a large ligand, or was on Mo or a compound.", "In all 26 whole reactions that were checked against tabulated enthalpies (of metal halides, carbonyls and RuO₄), all four methods put the way from the gaseous precursor to the film too far uphill, by a mean 1.6 to 1.9 eV a molecule (47% to 57% of the mean size). Their spread doesn't show this error, and how it's shared among the steps is unknown.", "That check is of clean faces. Among spectators only two values were checked, water's binding among O on Ru and CO's barrier to burning among O on Rh (with 0.44 of a layer, against the measured 0.5), and the mean absolute error was 0.18 eV (20% of the mean size) in rev-vdW-DF2, 0.33 (37%) in r²SCAN+rVV10, 0.18 (21%) in optB88-vdW and 0.27 (30%) in RPBE. These are too few for a pass.", "A lower arrangement may exist. A fragment that is no step's reactant has seldom had such a start.", "Of 161 random states and tops on covered faces, a search twice as long from another seed found one lower by over 0.1 eV for 29 (18%), by 1.12 eV at most, and only a higher one for 25. It found one for 1 of the 2 that had none.", "In 14 random cases with no spin in the narrower cells, VASP's r²SCAN+rVV10 gave the saddles' heights over their two ends within 0.008 eV of this program's on average (1.0% of their mean size), and 0.04 eV at worst."], "search": "The learned potential PET-MAD relaxed 56 starts, and then 32 changes to the lowest. The starts brought the free molecule down onto the layer or into a hole in it, or took its poses from the clean face, so a lower form may lie behind a barrier. One more had DFT's state on the clean face, held while the spectators settled. Another learned potential relaxed the lowest again. DFT relaxed 6 of the proposed structures.", "reaction": "Mo(PhEt)2(g) → Mo(PhEt)2*", "its_energy_eV": {"covered": {"rev-vdW-DF2": -1.76, "r²SCAN+rVV10": -2.05, "optB88-vdW": -2.08, "RPBE": -0.3, "range": "1.78 eV, 115% of their mean size (0.32 eV without RPBE)", "signs": "agree"}, "clean": {"rev-vdW-DF2": -2.2, "r²SCAN+rVV10": -2.51, "optB88-vdW": -2.11, "RPBE": 0.21}}, "rise_from_the_clean_face_eV": {"rev-vdW-DF2": 0.44, "r²SCAN+rVV10": 0.47, "optB88-vdW": 0.03, "RPBE": -0.51, "range": "0.98 eV, 270% of their mean size (0.44 eV without RPBE)", "signs": "differ, but only by RPBE's"}, "in_rev-vdW-DF2": {"bonded": "it lies clear of the slab", "bonded_on_the_clean_face": "C to 1 Mo (×3); C to 3 Mo; C to 2 Mo", "bonds_to_the_slab_Å": "none, and the nearest contact is 2.99 Å", "own_bonds_Å": {"C2–C6": 1.52, "Mo1–C9": 2.31, "C6–C9": 1.51, "Mo1–C10": 2.29, "C9–C10": 1.43, "Mo1–C12": 2.27, "C10–C12": 1.43, "Mo1–C14": 2.28, "C12–C14": 1.42, "Mo1–C16": 2.29, "C14–C16": 1.42, "Mo1–C18": 2.27, "C9–C18": 1.43, "C16–C18": 1.42, "C20–C24": 1.53, "Mo1–C27": 2.31, "C24–C27": 1.51, "Mo1–C28": 2.29, "C27–C28": 1.43, "Mo1–C30": 2.28, "C28–C30": 1.42, "Mo1–C32": 2.27, "C30–C32": 1.42, "Mo1–C34": 2.28, "C32–C34": 1.42, "Mo1–C36": 2.28, "C27–C36": 1.43, "C34–C36": 1.42}, "bader_charge_e": 0.66, "bader_charges_e": {"Mo1": 1.17, "C2": 0.03, "C6": 0.05, "C9": -0.09, "C10": -0.13, "C12": -0.12, "C14": -0.12, "C16": -0.1, "C18": -0.13, "C20": 0.02, "C24": 0.07, "C27": -0.1, "C28": -0.11, "C30": -0.11, "C32": -0.12, "C34": -0.12, "C36": -0.13}, "work_function_eV": {"the_layer_alone": 5.62, "with_it": 3.77}, "moment_of_the_cell_μB": 0.74, "wavenumbers_cm-1": "27 37 41 50 63 68 74 83 88 110 124 136 173 222 233 235 261 312 318 335 353 356 378 391 404 430 452 466 481 534 567 598 618 625 659 744 752 758 773 783 789 819 834 845 860 870 888 912 918 950 965 979 985 990 993 1002 1015 1041 1060 1063 1070 1118 1122 1126 1136 1171 1183 1223 1248 1263 1289 1293 1316 1358 1359 1362 1382 1385 1388 1409 1421 1429 1429 1441 1447 1451 1453 1453 1474 1481 1503 2880 2929 2929 2939 2944 2971 3002 3002 3018 3019 3048 3077 3090 3091 3096 3096 3104 3105 3108 3136", "to_the_nearest_spectators_Å": ["H29–O(l) 2.38", "H29–O(l) 2.39", "H29–O(l) 2.52"], "structure_Å": "Mo1 0.00 0.00 5.09; C2 4.15 0.44 4.35; H3 4.88 0.95 3.71; H4 4.70 -0.29 4.97; H5 3.71 1.19 5.02; C6 3.09 -0.24 3.49; H7 2.67 0.49 2.78; H8 3.57 -1.02 2.87; C9 1.94 -0.90 4.22; C10 1.93 -1.10 5.64; H11 2.76 -0.72 6.24; C12 0.84 -1.75 6.27; H13 0.84 -1.87 7.36; C14 -0.26 -2.23 5.51; H15 -1.11 -2.71 6.00; C16 -0.27 -2.04 4.10; H17 -1.11 -2.36 3.49; C18 0.82 -1.37 3.48; H19 0.79 -1.18 2.40; C20 0.96 4.52 3.82; H21 0.84 4.96 4.82; H22 1.75 5.06 3.30; H23 0.01 4.66 3.27; C24 1.30 3.03 3.92; H25 1.45 2.62 2.91; H26 2.26 2.90 4.46; C27 0.22 2.25 4.62; C28 -0.89 1.74 3.88; H29 -0.90 1.84 2.80; C30 -1.95 1.05 4.53; H31 -2.76 0.63 3.92; C32 -1.92 0.87 5.94; H33 -2.72 0.32 6.44; C34 -0.83 1.39 6.70; H35 -0.79 1.24 7.77; C36 0.23 2.06 6.03; H37 1.09 2.43 6.61; O(l) -0.63 3.43 1.04; O(l) 0.33 0.82 1.03; O(l) -2.54 0.92 1.12"}, "notes": ["Mo(PhEt)2* is bound differently on the clean face (C to 1 Mo (×3); C to 3 Mo; C to 2 Mo), so the two faces' values are of unlike states."], "doubts": ["Some of these results are doubtful; see the notes after them."], "notes_on_the_results": {"doubts": ["Mo(PhEt)2* has no bond to the surface, but a Bader charge of +0.66 e in rev-vdW-DF2. The energy of such a transfer of charge depends on the cell's area, and these functionals tend to overstate it."]}, "run_times": ["a search for a fragment's layers with the learned potential PET-MAD (137 atoms): 3,365 s on 16 vCPUs (AMD EPYC).", "anneals by molecular dynamics, and relaxations with a learned potential, and not DFT (116 atoms): 121 s on one shared H100.", "relaxations with a learned potential, and not DFT, 2 runs (116 to 153 atoms): 2 to 4 s each on one shared H100.", "rev-vdW-DF2 relaxation of a slab in our DFT code, 10 runs (116 to 153 atoms): 97 to 4,469 s each on 16 vCPUs (AMD EPYC, Intel Xeon).", "rev-vdW-DF2 single point on a slab in our DFT code, with a search for lower electronic states, 2 runs (116 atoms): 69 to 389 s each on 16 vCPUs (AMD EPYC).", "a search for a fragment's poses with the learned potential PET-MAD (137 atoms): 719 s on 16 vCPUs (AMD EPYC).", "a search for a fragment's poses among spectators with the learned potential PET-MAD (153 atoms): 759 s on 16 vCPUs (AMD EPYC).", "a search for spectators' places around a held fragment with the learned potential PET-MAD (153 atoms): 183 s on 16 vCPUs (AMD EPYC).", "a run of our DFT code that needed more memory (116 atoms): 295 s on 16 vCPUs (AMD EPYC).", "rev-vdW-DF2 single point on a slab in our DFT code, with a search for lower electronic states, 2 runs (116 to 153 atoms): 345 to 346 s each on 32 vCPUs (AMD EPYC).", "r²SCAN+rVV10 single point on a slab in our DFT code, with a search for lower electronic states (116 atoms): 479 s on 16 vCPUs (AMD EPYC).", "optB88-vdW single point on a slab in our DFT code, with a search for lower electronic states (116 atoms): 127 s on 16 vCPUs (AMD EPYC).", "RPBE single point on a slab in our DFT code, with a search for lower electronic states (116 atoms): 114 s on 16 vCPUs (AMD EPYC).", "rev-vdW-DF2 force constants of an adsorbate by finite differences in our DFT code, 7 runs (153 atoms): 2,580 to 5,926 s each on 16 vCPUs (AMD EPYC, Intel Xeon).", "r²SCAN+rVV10 single point on a slab in our DFT code, with a search for lower electronic states (153 atoms): 443 s on 32 vCPUs (AMD EPYC).", "optB88-vdW single point on a slab in our DFT code, with a search for lower electronic states (153 atoms): 301 s on 32 vCPUs (AMD EPYC).", "RPBE single point on a slab in our DFT code, with a search for lower electronic states (153 atoms): 274 s on 32 vCPUs (Intel Xeon)."]}